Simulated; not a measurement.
{"defect": "Ti in place of Hf", "place": "2.8 Å from the electrode's outer plane at interface 1", "stack": "amorphous HfO₂ between Ru(0001) electrodes", "series": ["Ti in place of the oxide's cation, in a stack of amorphous HfO₂ between Ru(0001) electrodes, by its depth", "Impurities in place of the oxide's cation at interface 1, in a stack of amorphous HfO₂ between Ru(0001) electrodes, by the element", "Ti in place of the oxide's cation at the interface, for amorphous HfO₂ between electrodes, by the electrode"], "model": "The clean cell has 204 atoms and an area of 95 Å², with sides of 9.8 and 9.8 Å. It repeats the electrode and the oxide with no vacuum, so it's a shorted capacitor with two interfaces, whose outer planes of metal are 19.0 Å apart. The electrode is 5 atomic planes of hcp Ru(0001). It has r²SCAN's lattice. The oxide has its exact formula, with no further oxygen for the electrode. So thin a glass lies partly in layers along the electrodes. The learned potential PET-MAD melted the oxide and cooled it over 19 ps to its bulk's density, with springs that kept the electrode whole and the layers from mixing. r²SCAN took the lowest of 2 such stacks, tried 14 local disturbances on it (none of the last round lowered it by over 0.06 eV), and relaxed its atoms and period. It is one model, and a real interface has many structures. A barrier comes from a straight line through the oxide's inner potentials, extended towards the metal, though in a glass they can bend. ", "method": "Plane-wave PAW DFT, with waves that fade out about a cutoff of 510 eV and end at 561, a shifted 2×2×1 k-mesh and 0.2 eV of Gaussian smearing, extrapolated to none. The meta-GGA r²SCAN relaxed all the atoms. The screened hybrid HSE06, the meta-GGA LAK and the GGA PBEsol are single points on its structures. Each functional's last run had a search for lower electronic states, and a free spin unless a note says otherwise. A hybrid gives the oxide the widest gap of these, and is the least suited to the metal. The learned potential PET-MAD relaxed 12 starts at this site. r²SCAN relaxed 3 of the resulting forms. Before r²SCAN's lowest form was chosen, another learned potential relaxed 64 distortions of the best so far, and r²SCAN relaxed 3 of the new forms that it gave. The lattice is the clean stack's. Every formation energy includes r²SCAN's step to a 4×4×1 mesh, which is −0.03 eV. The oxide's band edges are its bulk's in the same functional, lined up by the potential at its inner atoms. A glass's lie in the tails of its bands. The cell is neutral, so any charge on the defect comes from the electrodes, whose Fermi level sets it. Every value is for this cell's 10.5 × 10¹³ defects per cm², with no correction to a lone defect. Inside the oxide that density favours smaller charges, lowers a positive defect's levels and raises a negative one's. No value has vibrations or temperature.", "known_errors": "Against 10 measured barriers for electrons, in stacks with stoichiometric interfaces, HSE06 was 1.34 eV off on average (42% of their size), mostly too low. That failed our check, as it did no better between like cases than predicting no change. Against 8 measured barriers for electrons, in stacks with oxidised interfaces, HSE06 was 0.80 eV off on average (25% of their size), mostly too low. That failed our check, as it did no better between like cases than predicting no change. A defect's shift of the barrier had the measured sign in 9 of 9 cases in HSE06, as a median over sites, though 7 of those medians were under 0.1 eV. No formation energy or size of a shift was checked. Where this model's barriers differ from a real gate's, a defect inside the oxide can take another charge there, and its energy differs by about its charge times that. In r²SCAN, doubling the cell's area (at one k-point) lowered the formation energies of charged defects inside the oxide by 0.07 to 0.21 eV in HfO₂ (four cases, averaging 3.5% of their mean size) and by 0.4 to 0.5 eV in SiO₂ (three, 23%). It moved two in amorphous Al₂O₃ by −0.1 and +0.7 eV, the second of which had rebuilt the small cell's glass, and two at an interface by up to 0.06 eV. A harder search, from other random starts, agreed within 0.02 eV in 22 of 23 sampled cases, and lowered one O vacancy in a glass by 1.4 eV (23%). Both used only PET-MAD. Further starts from another learned potential lowered 5 of 50 cases by over 0.1 eV, by a median of 0.4 eV (19%) and up to 4.8, and the method says whether this case had those. No search annealed, so a lower form can still be missed, above all in a glass.", "notes": ["In r²SCAN the bonding also changed over 5 Å from the defect (5 bonds), which is particular to this model, and the bands' shifts include that dipole. Atoms there moved by up to 1.3 Å, so in another cell the energy could differ by half an eV or more.", "The barrier's shift is this form's, and not the defect's in general. In r²SCAN another form, in which no atom has left its site, is 0.34 eV higher, and at this cell's density shifts it by −0.04 eV instead of +0.17.", "With a free spin HSE06 makes a false magnet of this electrode (0.26 μB on its average atom), so its values here have no spin.", "In LAK the spins of far atoms differ from the clean stack's, which adds noise to that energy."], "conventions": "A formation energy exchanges atoms with hcp Ti and hcp Hf. A solid element has its r²SCAN structure and no spin, and a hybrid's energy for a metal is a doubtful zero. Edges and peaks count from the Fermi level, and the near atoms' places from the defect, with z rising through the oxide from interface 1 to 2. The barrier runs from the Fermi level to the oxide's conduction edge. The bands' shift fades towards a far electrode because the two are shorted. The barrier's shift follows that of the bands back to the nearer interface, and a positive one raises the electrode's effective work function. A peak is one in the density of Kohn–Sham states on the oxide's atoms near the defect, between −5 and +2.8 eV, and isn't a charge transition level. An orbital of both spins that lay wholly on those atoms would count as two states.", "the_site_in_the_clean_stack_in_r²SCAN": [{"atom": "Hf108", "bonds_angstrom": ["O 2.03", "O 2.09", "O 2.13", "O 2.14", "O 2.15", "Ru 3.05", "Ru 3.22", "Ru 3.57"], "bader_charge": 2.55}], "electron_barrier_of_the_clean_interface_eV": {"HSE06": 2.34, "LAK": 1.93, "r²SCAN": 1.87, "PBEsol": 1.6}, "shift_of_that_barrier_eV": {"HSE06": 0.18, "LAK": 0.18, "r²SCAN": 0.17, "PBEsol": 0.14}, "agreement_of_the_functionals": {"formation_energy": "the same sign in all, with a spread of 0.29 eV, or 29% of its mean size", "shift_of_the_barrier": "the same sign in all, with a spread of 0.04 eV, or 24% of its mean size"}, "relaxed_structure": {"r²SCAN": {"bonds_angstrom": {"Ti205": {"O132": 1.81, "O155": 1.84, "O152": 1.92, "O141": 2.3, "Ru61": 3.1, "Ru62": 3.12}}, "new_bonds_between_host_atoms_angstrom": {"Ru64–O114": 2.16, "Ru68–O183": 2.16, "Hf77–O168": 2.2, "O113–Hf160": 2.18, "Hf138–O143": 2.44}, "broken_bonds_angstrom": {"Ru71–O183": 3.14, "Hf98–O143": 3.46, "O111–Hf182": 3.0, "O113–Hf146": 3.72}, "largest_move_of_a_host_atom_angstrom": {"within 5 Å": 1.03, "beyond": 1.27}, "near_atoms_angstrom": {"Ti205": [0.0, 0.0, 0.0], "O132": [1.68, 0.07, -0.68], "O155": [-0.6, 1.72, 0.27], "O152": [-0.1, -0.17, 1.91], "O141": [0.86, -2.08, 0.48], "O168": [-2.88, -0.74, 0.59], "Ru61": [0.05, 1.24, -2.84], "Ru62": [-0.76, -1.33, -2.72], "Hf93": [-0.3, 2.02, 2.47], "Hf98": [3.0, -1.44, 0.05], "Ru73": [1.84, -0.69, -2.74], "O104": [2.67, -0.81, 2.01], "Hf146": [1.04, -2.05, 2.57], "O114": [-2.79, 1.97, -1.28], "Hf150": [-2.42, -0.9, 2.64], "O158": [-2.32, 1.11, 2.67], "Ru65": [-2.55, 0.51, -2.79]}}}, "other_minima_without_the_electronic_search": {"r²SCAN": [{"eV_higher": 0.34, "bonded_to": "five O and one Ru"}, {"eV_higher": 0.45, "bonded_to": "five O"}, {"eV_higher": 0.78, "bonded_to": "four O and two Ru"}]}, "electrons": {"HSE06": {"oxide_edges_nearest_the_defect_in_the_clean_stack_eV": {"valence": -3.2, "conduction": 2.36}, "those_edges_as_the_layer_of_defects_shifts_them_eV": {"valence": -3.17, "conduction": 2.38}, "peaks_that_it_adds_in_that_gap": [{"eV": 1.85, "state": "empty", "states_on_the_near_atoms": 3.2, "mostly_on": ["Ti205"]}], "bader_electrons_gained_by_the_electrode": -0.08, "bader_charges": {"Ti205": 2.14, "O132": -1.18, "O155": -1.27, "O152": -1.34, "O141": -1.4, "Ru61": -0.04, "Ru62": -0.24}, "their_changes_from_the_clean_stack": {"O132": 0.11, "O155": 0.1, "O152": 0.03, "O141": -0.01, "Ru61": 0.01, "Ru62": 0.06}, "shift_of_the_oxide's_bands_eV_by_distance_from_that_interface": {"5 Å": 0.02, "8 Å": 0.14, "10 Å": 0.17, "13 Å": 0.14, "15 Å": 0.09}}, "LAK": {"oxide_edges_nearest_the_defect_in_the_clean_stack_eV": {"valence": -2.64, "conduction": 1.94}, "those_edges_as_the_layer_of_defects_shifts_them_eV": {"valence": -2.62, "conduction": 1.97}, "peaks_that_it_adds_in_that_gap": [{"eV": 1.32, "state": "empty", "states_on_the_near_atoms": 3.2, "mostly_on": ["Ti205"]}], "bader_electrons_gained_by_the_electrode": -0.1, "bader_charges": {"Ti205": 2.09, "O132": -1.18, "O155": -1.27, "O152": -1.34, "O141": -1.4, "Ru61": -0.04, "Ru62": -0.23}, "their_changes_from_the_clean_stack": {"O132": 0.11, "O155": 0.1, "O152": 0.04, "O141": -0.01, "Ru61": 0.02, "Ru62": 0.08}, "spin_on_the_near_atoms_muB": 0.0, "shift_of_the_oxide's_bands_eV_by_distance_from_that_interface": {"5 Å": 0.02, "8 Å": 0.14, "10 Å": 0.16, "13 Å": 0.13, "15 Å": 0.07}}, "r²SCAN": {"oxide_edges_nearest_the_defect_in_the_clean_stack_eV": {"valence": -2.56, "conduction": 1.88}, "those_edges_as_the_layer_of_defects_shifts_them_eV": {"valence": -2.54, "conduction": 1.9}, "peaks_that_it_adds_in_that_gap": [{"eV": 1.33, "state": "empty", "states_on_the_near_atoms": 3.4, "mostly_on": ["Ti205"]}], "bader_electrons_gained_by_the_electrode": -0.09, "bader_charges": {"Ti205": 2.06, "O132": -1.15, "O155": -1.25, "O152": -1.32, "O141": -1.38, "Ru61": -0.04, "Ru62": -0.24}, "their_changes_from_the_clean_stack": {"O132": 0.11, "O155": 0.1, "O152": 0.03, "O141": -0.01, "Ru61": 0.02, "Ru62": 0.06}, "spin_on_the_near_atoms_muB": 0.0, "shift_of_the_oxide's_bands_eV_by_distance_from_that_interface": {"5 Å": 0.02, "8 Å": 0.14, "10 Å": 0.16, "13 Å": 0.13, "15 Å": 0.08}}, "PBEsol": {"oxide_edges_nearest_the_defect_in_the_clean_stack_eV": {"valence": -2.28, "conduction": 1.62}, "those_edges_as_the_layer_of_defects_shifts_them_eV": {"valence": -2.26, "conduction": 1.63}, "peaks_that_it_adds_in_that_gap": [{"eV": 1.23, "state": "empty", "states_on_the_near_atoms": 3.5, "mostly_on": ["Ti205"]}], "bader_electrons_gained_by_the_electrode": -0.08, "bader_charges": {"Ti205": 1.96, "O132": -1.1, "O155": -1.19, "O152": -1.26, "O141": -1.32, "Ru61": -0.04, "Ru62": -0.22}, "their_changes_from_the_clean_stack": {"O132": 0.1, "O155": 0.1, "O152": 0.03, "O141": -0.01, "Ru61": 0.02, "Ru62": 0.06}, "spin_on_the_near_atoms_muB": 0.0, "shift_of_the_oxide's_bands_eV_by_distance_from_that_interface": {"5 Å": 0.02, "8 Å": 0.12, "10 Å": 0.14, "13 Å": 0.12, "15 Å": 0.07}}}, "run_times": ["search of the defect's forms with the learned potential PET-MAD (204 atoms): 136 s on 16 vCPUs (AMD EPYC).", "relaxation with r²SCAN, 8 runs (204 atoms): 102 to 1,130 s each on 16 vCPUs (AMD EPYC, AMD EPYC 9755, Intel Xeon 6975P-C).", "single point with r²SCAN, 4 runs (204 atoms): 483 to 1,404 s each on 16 vCPUs (AMD EPYC, Intel Xeon 6975P-C).", "relaxations with a learned potential, and not DFT (204 atoms): 8 s on one shared H100.", "single point with HSE06, 2 runs (204 atoms): 66 to 1,235 s each on one H200.", "single point with HSE06 (204 atoms): 2,183 s on 32 vCPUs (AMD EPYC).", "single point with LAK, 2 runs (204 atoms): 6,884 to 10,508 s each on 16 vCPUs (AMD EPYC, Intel Xeon 6975P-C).", "single point with PBEsol, 2 runs (204 atoms): 479 to 953 s each on 16 vCPUs (AMD EPYC, AMD EPYC 9755)."]}